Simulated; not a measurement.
{"material": "amorphous Si₀.₉Mg₀.₁O₁.₉ on monolayer MoS₂", "family": "amorphous insulators on monolayer channels", "design": {"channel": "MoS2", "host": "Si", "guest": "Mg", "share": 0.1, "nitrogen": 0}, "what": "one periodic stack of amorphous Si₀.₉Mg₀.₁O₁.₉ and monolayer MoS₂, with two interfaces", "formula": "Mg4Mo12H8O88S24Si40", "method": "A stack is periodic, with one perfect trigonal prismatic sheet of 12 formula units between the two faces of a film of the insulator. The film was melted and quenched alone by the learned potential PET-MAD, with every mass set to 25 u, and four hydrogens on each face, which extra anions balance (two H₂O in an oxide). Restraints kept it within 21 Å, the anions apart, and each hydrogen on an anion near its face. That potential, with D3's dispersion, laid the sheet on the film and set the stack's height. Then r²SCAN+rVV10 relaxed its atoms for up to about eight steps at Γ, and r²SCAN at one other k-point lined up the sheet and the film's middle by the potentials at their atoms. The insulator's edges are medians over 6 cells of the glass alone, which PET-MAD quenched and r²SCAN relaxed. They are from PBE0 with 1/ε∞ of exact exchange, in one snapshot of PET-MAD's zero-point and 300 K vibrations. The sheet is cut from the 2H crystal, as r²SCAN+rVV10 relaxes that. Its edges are the free sheet's in HSE06, each moved as spin–orbit coupling moves r²SCAN's. The code is our DFT code, but for the crystal, the spin–orbit shifts and the glass's ε∞, which are VASP's.", "check_against_measurements": {"summary": "This method failed its check, against 20 barriers for holes by photoemission on MoS₂ and WS₂ of one or more layers. A change of insulator was 1.31 eV off (root mean square), where 0.5 was allowed and predicting no change gives 1.28. The values were 1.0 eV off, and the worst, one each of TiO₂ and ZnO, 2.5 eV. Three changes of channel on silica were 0.95 eV off, against 0.57. Six conduction edges by internal photoemission were from 0.4 eV too low to 1.4 eV too high. These figures are from before hydrogen was tethered to the anions in the melt. The channel's gap, which the barrier for electrons subtracts, is unchecked, as are the density, the permittivity and the bonds.", "properties": {}}, "caveats": ["The barriers rest on the dipoles of the film's faces, which the potential and the assumed amount of hydrogen set, and the standard errors leave that out. The potential feels no long-range field, and nothing keeps a film unpolarised. So a stack's barriers are for the film's middle, between faces whose own can differ by 2 eV. An insulator that is grown on a sheet may meet it quite differently, and its screening of the sheet's gap isn't included.", "A stack has a gap if r²SCAN gives it over 0.3 eV at its one k-point. The others are averaged in, and the mean is unsound if they are the majority.", "By our own rule, a cell is partly crystallised if its cations' strongest Bragg peak is over half a perfect crystal's. Glassy ones have 0.15 to 0.4 of it, and some lie between.", "The hybrid's gaps of these glasses can miss those of real films by about 2 eV either way. Silica's is 9.9 eV against a measured 8.9 (Afanas'ev and Stesmans, 2000).", "The quick quench leaves defects in some films, such as molecules of water, or silicon with under four anions."], "against_photoemission": "This very pair wasn't compared. In the check's SiO₂ on monolayer MoS₂, the insulator's conduction edge over the channel's valence edge is 1.41 eV above one group's measured value. In the check's SiO₂ on multilayer MoS₂, the insulator's conduction edge over the channel's valence edge is 0.97 eV above one group's measured value. This design may miss by another amount.", "this_stack": {"electron_barrier_ev": 2.971, "hole_barrier_ev": 3.808, "r2scan_gap_at_one_k_point_ev": 2.123}, "mean_of_all_stacks": {"electron_barrier_ev": 2.899, "hole_barrier_ev": 3.879, "percent_with_a_gap": 100.0}, "partly_crystallised": false, "strongest_bragg_peak_of_the_cations": 0.191, "closest_pair_across_without_hydrogen": {"atoms": "S–O", "angstrom": 2.93}, "hydrogens_on_no_anion": 0, "oxygens_with_two_or_more_hydrogens": 0, "silicons_with_under_four_anions": 0, "quench_ps": 13.8, "structure_from_learned_potential": {"lattice_angstrom": [[11.0, 0.0, 0.0], [-5.5, 9.526, 0.0], [0.0, 0.0, 27.183]], "sites_fractional": [["Mo", 0.1704, 0.6617, 0.0615], ["S", 0.8398, 0.3317, 0.0048], ["S", 0.8376, 0.3292, 0.1187], ["Mo", 0.3385, 0.997, 0.0611], ["S", 0.0043, 0.6618, 0.0042], ["S", 0.0049, 0.664, 0.1184], ["Mo", 0.1718, 0.1631, 0.0611], ["S", 0.8379, 0.8284, 0.0035], ["S", 0.8378, 0.8302, 0.118], ["Mo", 0.3382, 0.495, 0.0617], ["S", 0.0061, 0.1643, 0.0038], ["S", 0.0049, 0.1615, 0.1183], ["Mo", 0.5041, 0.8289, 0.0604], ["S", 0.171, 0.494, 0.0053], ["S", 0.1716, 0.4961, 0.1191], ["Mo", 0.505, 0.3298, 0.0614], ["S", 0.1719, 0.9966, 0.0038], ["S", 0.1715, 0.9966, 0.1182], ["Mo", 0.6715, 0.6624, 0.061], ["S", 0.3387, 0.3295, 0.0041], ["S", 0.338, 0.3286, 0.1187], ["Mo", 0.8389, 0.9964, 0.0603], ["S", 0.5042, 0.6613, 0.0039], ["S", 0.5056, 0.664, 0.1181], ["Mo", 0.6715, 0.1635, 0.0607], ["S", 0.3367, 0.8291, 0.0039], ["S", 0.3381, 0.8298, 0.1181], ["Mo", 0.8383, 0.4968, 0.0618], ["S", 0.505, 0.1641, 0.0038], ["S", 0.5054, 0.1634, 0.1183], ["Mo", 0.0047, 0.8292, 0.061], ["S", 0.672, 0.4959, 0.0043], ["S", 0.6712, 0.497, 0.1186], ["Mo", 0.005, 0.3287, 0.0619], ["S", 0.6713, 0.9967, 0.0032], ["S", 0.6713, 0.9956, 0.1165], ["O", 0.0251, 0.0084, 0.5431], ["O", 0.5501, 0.7603, 0.7809], ["O", 0.6381, 0.715, 0.6957], ["O", 0.2237, 0.3016, 0.3414], ["Si", 0.2015, 0.6817, 0.8549], ["O", 0.4415, 0.3183, 0.5817], ["O", 0.5488, 0.2899, 0.3378], ["O", 0.406, 0.1256, 0.2431], ["Si", 0.2844, 0.3057, 0.3963], ["O", 0.0264, 0.3844, 0.4968], ["O", 0.0892, 0.9655, 0.6413], ["Si", 0.8848, 0.5333, 0.8132], ["O", 0.6118, 0.0083, 0.547], ["O", 0.3274, 0.1855, 0.4009], ["Si", 0.8822, 0.358, 0.5229], ["O", 0.8869, 0.6802, 0.8067], ["O", 0.9698, 0.3137, 0.404], ["O", 0.7856, 0.2115, 0.8952], ["O", 0.8528, 0.8263, 0.3572], ["O", 0.2821, 0.8541, 0.8599], ["O", 0.2208, 0.8598, 0.2638], ["O", 0.0188, 0.695, 0.4765], ["O", 0.7223, 0.06, 0.6343], ["Si", 0.8764, 0.1637, 0.2596], ["Si", 0.1102, 0.7335, 0.4276], ["O", 0.7733, 0.4201, 0.8544], ["Si", 0.4463, 0.1774, 0.5679], ["Si", 0.4772, 0.6018, 0.4203], ["O", 0.7598, 0.894, 0.5164], ["O", 0.5274, 0.9668, 0.2173], ["O", 0.0377, 0.8261, 0.726], ["O", 0.0081, 0.4286, 0.318], ["O", 0.7535, 0.284, 0.4832], ["O", 0.3486, 0.519, 0.7456], ["O", 0.6947, 0.5567, 0.3275], ["O", 0.3371, 0.4935, 0.5903], ["Si", 0.4369, 0.9856, 0.843], ["O", 0.9785, 0.6434, 0.3027], ["O", 0.3577, 0.6422, 0.4222], ["O", 0.9456, 0.91, 0.4517], ["Si", 0.7016, 0.2873, 0.7522], ["O", 0.8059, 0.4137, 0.3727], ["Si", 0.9483, 0.4883, 0.2745], ["O", 0.3564, 0.3729, 0.6683], ["Si", 0.0606, 0.7352, 0.2545], ["O", 0.1871, 0.3065, 0.4412], ["Si", 0.9656, 0.4397, 0.3747], ["O", 0.2747, 0.821, 0.442], ["O", 0.0802, 0.1835, 0.7592], ["Si", 0.4136, 0.813, 0.4288], ["O", 0.3057, 0.6412, 0.8258], ["O", 0.6082, 0.8195, 0.2746], ["O", 0.2288, 0.831, 0.6616], ["O", 0.2664, 0.6957, 0.5643], ["O", 0.3821, 0.6981, 0.6487], ["O", 0.4299, 0.4508, 0.3983], ["Mg", 0.254, 0.3205, 0.7314], ["Si", 0.9549, 0.8271, 0.7766], ["O", 0.6001, 0.4001, 0.4699], ["O", 0.0713, 0.5893, 0.3992], ["Si", 0.5971, 0.2521, 0.4698], ["O", 0.7227, 0.2142, 0.7045], ["O", 0.4021, 0.0162, 0.7875], ["O", 0.5435, 0.2673, 0.7465], ["Si", 0.1562, 0.9221, 0.6864], ["O", 0.042, 0.5891, 0.2272], ["O", 0.5186, 0.8502, 0.4752], ["O", 0.715, 0.9769, 0.7268], ["Si", 0.9863, 0.9096, 0.3948], ["O", 0.0716, 0.96, 0.8078], ["Si", 0.7059, 0.4144, 0.3282], ["O", 0.9855, 0.8078, 0.2247], ["Si", 0.7282, 0.6699, 0.3693], ["Si", 0.1138, 0.1477, 0.3205], ["Si", 0.4476, 0.1626, 0.3742], ["O", 0.0489, 0.0644, 0.3718], ["O", 0.827, 0.4486, 0.7608], ["O", 0.4802, 0.1633, 0.5115], ["O", 0.93, 0.3223, 0.2359], ["Si", 0.0332, 0.2855, 0.4536], ["O", 0.3665, 0.0299, 0.3374], ["Si", 0.372, 0.6564, 0.5873], ["Si", 0.3585, 0.8085, 0.6835], ["O", 0.7051, 0.2025, 0.8004], ["Si", 0.1342, 0.1297, 0.8036], ["O", 0.5281, 0.7426, 0.5643], ["O", 0.5522, 0.9371, 0.8497], ["O", 0.307, 0.2029, 0.7883], ["O", 0.4932, 0.9632, 0.6849], ["O", 0.2814, 0.0422, 0.5761], ["O", 0.7294, 0.0894, 0.2922], ["Si", 0.9366, 0.658, 0.5287], ["O", 0.0233, 0.7701, 0.5692], ["O", 0.8346, 0.2522, 0.5693], ["O", 0.0489, 0.5891, 0.8273], ["O", 0.8242, 0.8492, 0.7674], ["O", 0.937, 0.1298, 0.4755], ["O", 0.5987, 0.7028, 0.3791], ["Si", 0.6039, 0.8691, 0.5247], ["O", 0.802, 0.0472, 0.2152], ["O", 0.0031, 0.1608, 0.2859], ["Si", 0.6772, 0.5681, 0.4726], ["O", 0.2888, 0.0617, 0.71], ["Si", 0.3799, 0.6594, 0.7734], ["Si", 0.2963, 0.0222, 0.2837], ["O", 0.322, 0.7407, 0.7375], ["O", 0.5572, 0.6138, 0.4718], ["O", 0.1806, 0.0714, 0.2896], ["O", 0.544, 0.1625, 0.4194], ["Si", 0.6648, 0.0526, 0.6891], ["O", 0.7744, 0.4045, 0.2764], ["O", 0.7629, 0.623, 0.4209], ["O", 0.1316, 0.1891, 0.8582], ["Mg", 0.6176, 0.8712, 0.3421], ["Si", 0.3881, 0.1356, 0.7584], ["O", 0.4971, 0.8971, 0.382], ["O", 0.5225, 0.1441, 0.8695], ["O", 0.0816, 0.8372, 0.3926], ["O", 0.1772, 0.6273, 0.9113], ["O", 0.9034, 0.5019, 0.5443], ["Si", 0.328, 0.3494, 0.6099], ["Si", 0.6529, 0.9607, 0.2472], ["O", 0.7808, 0.6385, 0.518], ["Si", 0.1323, 0.0482, 0.5885], ["Si", 0.6824, 0.8193, 0.7403], ["Mg", 0.4566, 0.5737, 0.6828], ["O", 0.5661, 0.1707, 0.601], ["Si", 0.9187, 0.9862, 0.4979], ["Si", 0.6932, 0.2452, 0.8567], ["Mg", 0.2073, 0.8206, 0.5835], ["O", 0.178, 0.2106, 0.5994], ["Si", 0.6857, 0.1267, 0.5879], ["H", 0.4358, 0.8856, 0.2224], ["H", 0.8845, 0.7586, 0.2253], ["H", 0.9009, 0.3227, 0.202], ["H", 0.4721, 0.0999, 0.2303], ["H", 0.1108, 0.5294, 0.916], ["H", 0.7433, 0.1129, 0.9026], ["H", 0.5585, 0.871, 0.8273], ["H", 0.0548, 0.2057, 0.8637]]}, "structure_after_r2scan": {"lattice_angstrom": [[11.0, 0.0, 0.0], [-5.5, 9.526, 0.0], [0.0, 0.0, 27.183]], "sites_fractional": [["Mo", 0.1807, 0.6634, 0.0613], ["S", 0.85, 0.3325, 0.0049], ["S", 0.8475, 0.3295, 0.1194], ["Mo", 0.3482, 0.9972, 0.0612], ["S", 0.0137, 0.6634, 0.0041], ["S", 0.0156, 0.6657, 0.1187], ["Mo", 0.1821, 0.1638, 0.0614], ["S", 0.8481, 0.83, 0.0035], ["S", 0.8479, 0.8312, 0.1185], ["Mo", 0.3486, 0.4965, 0.0618], ["S", 0.0158, 0.1649, 0.0039], ["S", 0.0146, 0.1619, 0.1189], ["Mo", 0.5138, 0.8297, 0.0604], ["S", 0.181, 0.4949, 0.0051], ["S", 0.1821, 0.4975, 0.1193], ["Mo", 0.5151, 0.3304, 0.0616], ["S", 0.1818, 0.9975, 0.0037], ["S", 0.1818, 0.997, 0.1188], ["Mo", 0.6814, 0.6639, 0.0612], ["S", 0.3488, 0.3304, 0.0041], ["S", 0.3484, 0.3299, 0.1192], ["Mo", 0.8482, 0.9971, 0.0606], ["S", 0.5141, 0.6622, 0.0036], ["S", 0.5152, 0.6649, 0.1187], ["Mo", 0.6811, 0.1637, 0.0611], ["S", 0.3465, 0.83, 0.0035], ["S", 0.3478, 0.8298, 0.1184], ["Mo", 0.8485, 0.4982, 0.0622], ["S", 0.5149, 0.1642, 0.0038], ["S", 0.5149, 0.1632, 0.1188], ["Mo", 0.0149, 0.8309, 0.0612], ["S", 0.6821, 0.4969, 0.0042], ["S", 0.6811, 0.498, 0.1192], ["Mo", 0.0152, 0.3298, 0.0622], ["S", 0.6812, 0.9975, 0.003], ["S", 0.6802, 0.9954, 0.1169], ["O", 0.0235, 0.0079, 0.5405], ["O", 0.5409, 0.7619, 0.7823], ["O", 0.6259, 0.7184, 0.6962], ["O", 0.2258, 0.2988, 0.3421], ["Si", 0.1903, 0.6831, 0.8552], ["O", 0.4398, 0.3204, 0.5842], ["O", 0.547, 0.2849, 0.3384], ["O", 0.4061, 0.1154, 0.2449], ["Si", 0.2843, 0.3016, 0.3973], ["O", 0.0269, 0.3795, 0.4979], ["O", 0.0836, 0.9674, 0.6397], ["Si", 0.8742, 0.5344, 0.8135], ["O", 0.6176, 0.0141, 0.5471], ["O", 0.3261, 0.1804, 0.4017], ["Si", 0.8843, 0.3597, 0.5236], ["O", 0.8802, 0.6829, 0.806], ["O", 0.9702, 0.3134, 0.4045], ["O", 0.763, 0.2135, 0.8974], ["O", 0.8509, 0.824, 0.3542], ["O", 0.2667, 0.8556, 0.8583], ["O", 0.2194, 0.8505, 0.2675], ["O", 0.0319, 0.7039, 0.4756], ["O", 0.7195, 0.0624, 0.6357], ["Si", 0.882, 0.1608, 0.2586], ["Si", 0.1148, 0.7361, 0.4247], ["O", 0.7584, 0.4228, 0.8538], ["Si", 0.4451, 0.1807, 0.5689], ["Si", 0.4806, 0.6017, 0.418], ["O", 0.7555, 0.8908, 0.5158], ["O", 0.5336, 0.9639, 0.218], ["O", 0.03, 0.8306, 0.7253], ["O", 0.0084, 0.4235, 0.3178], ["O", 0.7546, 0.2847, 0.4844], ["O", 0.3394, 0.5213, 0.7461], ["O", 0.6941, 0.55, 0.3246], ["O", 0.3358, 0.4961, 0.5906], ["Si", 0.4217, 0.9878, 0.8423], ["O", 0.9732, 0.6343, 0.3029], ["O", 0.364, 0.646, 0.4197], ["O", 0.9376, 0.9041, 0.4498], ["Si", 0.6924, 0.289, 0.7526], ["O", 0.8051, 0.4093, 0.3721], ["Si", 0.9469, 0.4811, 0.274], ["O", 0.3423, 0.3703, 0.6689], ["Si", 0.0597, 0.729, 0.2558], ["O", 0.1849, 0.301, 0.4417], ["Si", 0.9657, 0.4377, 0.3741], ["O", 0.2812, 0.8262, 0.435], ["O", 0.0686, 0.1852, 0.7617], ["Si", 0.4218, 0.8167, 0.4276], ["O", 0.295, 0.6436, 0.826], ["O", 0.6165, 0.8157, 0.2744], ["O", 0.2216, 0.8325, 0.6615], ["O", 0.2654, 0.6985, 0.5634], ["O", 0.3731, 0.6986, 0.6492], ["O", 0.4293, 0.4464, 0.3999], ["Mg", 0.2392, 0.3225, 0.7324], ["Si", 0.9469, 0.83, 0.7762], ["O", 0.6045, 0.4037, 0.469], ["O", 0.071, 0.5883, 0.3982], ["Si", 0.5991, 0.2548, 0.4706], ["O", 0.715, 0.216, 0.7052], ["O", 0.3908, 0.0171, 0.786], ["O", 0.535, 0.27, 0.7456], ["Si", 0.1491, 0.9246, 0.6855], ["O", 0.0425, 0.5848, 0.2279], ["O", 0.5073, 0.846, 0.4787], ["O", 0.7048, 0.9793, 0.7288], ["Si", 0.982, 0.9062, 0.3931], ["O", 0.0623, 0.9616, 0.8081], ["Si", 0.7045, 0.4072, 0.3274], ["O", 0.9904, 0.8075, 0.2264], ["Si", 0.7285, 0.6651, 0.3656], ["Si", 0.1169, 0.1456, 0.3205], ["Si", 0.4478, 0.1582, 0.3755], ["O", 0.0445, 0.0624, 0.3713], ["O", 0.8187, 0.4498, 0.7609], ["O", 0.4811, 0.1701, 0.5126], ["O", 0.9313, 0.3186, 0.2351], ["Si", 0.0315, 0.2819, 0.4537], ["O", 0.3686, 0.023, 0.3396], ["Si", 0.3693, 0.659, 0.588], ["Si", 0.3511, 0.8102, 0.6837], ["O", 0.6924, 0.2042, 0.8012], ["Si", 0.1274, 0.1317, 0.8046], ["O", 0.5279, 0.7472, 0.5669], ["O", 0.5377, 0.9407, 0.8505], ["O", 0.2982, 0.2053, 0.7869], ["O", 0.4861, 0.9649, 0.6839], ["O", 0.28, 0.0448, 0.5759], ["O", 0.7369, 0.0845, 0.2923], ["Si", 0.9438, 0.6633, 0.5265], ["O", 0.0254, 0.7745, 0.5679], ["O", 0.8348, 0.259, 0.5715], ["O", 0.0369, 0.5873, 0.8285], ["O", 0.8152, 0.8504, 0.7673], ["O", 0.9309, 0.1251, 0.4738], ["O", 0.5978, 0.6951, 0.3751], ["Si", 0.6019, 0.8703, 0.5259], ["O", 0.8079, 0.0433, 0.2148], ["O", 0.0113, 0.1614, 0.284], ["Si", 0.6835, 0.572, 0.4697], ["O", 0.2816, 0.0654, 0.7083], ["Si", 0.3711, 0.6618, 0.774], ["Si", 0.2973, 0.0138, 0.2859], ["O", 0.3146, 0.744, 0.7378], ["O", 0.5657, 0.6208, 0.469], ["O", 0.184, 0.0663, 0.292], ["O", 0.5448, 0.1619, 0.421], ["Si", 0.6576, 0.0543, 0.6898], ["O", 0.7726, 0.3937, 0.276], ["O", 0.7666, 0.6212, 0.4174], ["O", 0.1387, 0.1935, 0.8597], ["Mg", 0.6352, 0.8771, 0.3415], ["Si", 0.3794, 0.1384, 0.7571], ["O", 0.5221, 0.9062, 0.3847], ["O", 0.5043, 0.147, 0.8681], ["O", 0.0791, 0.8362, 0.3904], ["O", 0.1739, 0.6338, 0.9119], ["O", 0.9107, 0.5077, 0.5425], ["Si", 0.3222, 0.3496, 0.6103], ["Si", 0.6595, 0.9561, 0.2468], ["O", 0.7892, 0.6439, 0.5145], ["Si", 0.1286, 0.0486, 0.5867], ["Si", 0.6722, 0.8212, 0.7414], ["Mg", 0.4468, 0.5724, 0.6833], ["O", 0.5635, 0.1708, 0.6017], ["Si", 0.9134, 0.9819, 0.4962], ["Si", 0.6761, 0.2479, 0.8571], ["Mg", 0.2085, 0.8249, 0.5833], ["O", 0.174, 0.2117, 0.5967], ["Si", 0.686, 0.1303, 0.5889], ["H", 0.4427, 0.8797, 0.2196], ["H", 0.8905, 0.7586, 0.2215], ["H", 0.9031, 0.3193, 0.2009], ["H", 0.4722, 0.0902, 0.2315], ["H", 0.1202, 0.5347, 0.9184], ["H", 0.7177, 0.1156, 0.9064], ["H", 0.5462, 0.874, 0.8293], ["H", 0.0535, 0.1742, 0.876]]}, "definitions": "The barrier for holes is the channel's valence edge less the insulator's, and that for electrons is the insulator's conduction edge less the channel's. By our own rule, the glass's valence edge passes over one filled level for every 20 anions, which in oxides usually puts it 0.2 to 0.7 eV under the highest, and with nitrogen can put it further. Its conduction edge passes over up to as many empty levels that are spread over fewer than ten atoms.", "run_times": ["r²SCAN and HSE06 on the channel in our DFT code, 2 runs (3 to 12 atoms): 8 to 30 s each on 16 vCPUs (AMD EPYC, Intel Xeon).", "melt, quench and vibrations of the glass with PET-MAD, 6 runs (116 atoms): 1,085 to 1,237 s each on 4 vCPUs (Intel Xeon).", "r²SCAN relaxation of the glass in our DFT code, 6 runs (116 atoms): 180 to 485 s each on 16 vCPUs (AMD EPYC, Intel Xeon).", "levels of the glass in our DFT code, once with HSE06 and twice with dielectric-dependent PBE0, 6 runs (116 atoms): 208 to 313 s each on 16 vCPUs (AMD EPYC).", "melt and quench of the film with PET-MAD, 16 runs (140 atoms): 2,086 to 3,187 s each on 4 vCPUs (AMD EPYC).", "relaxation of the sheet on the film with PET-MAD and D3, 16 runs (176 atoms): 376 to 740 s each on 4 vCPUs (AMD EPYC).", "r²SCAN+rVV10 relaxation of the stack in our DFT code, 16 runs (176 atoms): 54 to 127 s each on 16 vCPUs (AMD EPYC, Intel Xeon)."]}